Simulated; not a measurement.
{"formula": "MoO3", "space_group": "P2_1/c", "property": "orbital make-up of the electronic states", "method": {"name": "r²SCAN, with Löwdin's projections of the states", "program": "our DFT code", "known_error": "In our tests on 61 crystals, our DFT code and VASP agreed within 0.05 eV on a centre and 1 point on a share nine times in ten, but another choice of orbitals often changes a share by 10 to 60% of itself, and typically moves a centre by 0.1 eV, or by 0.3 for an early metal's d and 0.7 for a metal's p."}, "notes": ["Our DFT code projects the states on free atoms' orbitals, made orthogonal by Löwdin's method, and our own script averages over energy, so counts and shares are approximate.", "A shell's centre is the mean energy of the middle 80% of its filled states, over all its element's atoms, and its marks are the means around their 10% and 90% points. Its count includes its share of the bonds, so a formally empty shell has one too.", "What a shell has below the lowest energy that is counted, as in the 2s bands of N, O and F, is left out, so its count can be short.", "Energies are from the valence-band top, and states are counted down to −12 eV. A shell may have gaps between its marks, so its centre is a mean and needn't be a level. Weight in a distant band can pull a mark far out, and the centre too.", "The shares of the highest filled and the lowest empty state are means over any states that are degenerate with them. Those within 0.3 eV can differ, since a flatter band nearby can outweigh that state.", "The rest of the states lies in shells that aren't named, such as most elements' outer s, or in no orbital, as between the atoms. Most metals' empty p shells aren't projected on, so their neighbours' counts and shares take in part of that weight.", "The remaining notes are on the crystal's structure and ground state.", "The gap in r²SCAN is typically 20 to 30% too narrow, by our tests."], "structure": {"cell": {"a": 7.19, "b": 7.621, "c": 10.529, "beta": 131.95}, "sites": [["Mo", "4e", 0.0381, 0.0437, 0.2871], ["Mo", "4e", 0.4582, 0.5352, 0.7084], ["O", "4e", 0.0226, 0.239, 0.7297], ["O", "4e", 0.2074, 0.0135, 0.9976], ["O", "4e", 0.2139, 0.0536, 0.5039], ["O", "4e", 0.2838, 0.5354, 0.2831], ["O", "4e", 0.2859, 0.5361, 0.7879], ["O", "4e", 0.4901, 0.7389, 0.2074]], "relaxed_in": "r²SCAN", "starting_structure": "a calculated one from the Materials Project"}, "values": {"filled_shells": {"Mo 4d": {"electrons_per_atom": 3.3, "centre_eV": -4.18, "lower_mark_eV": -5.8, "upper_mark_eV": -2.5}, "O 2p": {"electrons_per_atom": 4.7, "centre_eV": -2.51, "lower_mark_eV": -5.2, "upper_mark_eV": -0.6}}, "shares_within_0.3_eV_of_the_valence_band_top_percent": {"O 2p": 98, "Mo 4d": 1, "the rest": 1}, "shares_within_0.3_eV_of_the_conduction_band_bottom_percent": {"Mo 4d": 75, "O 2p": 22, "the rest": 3}, "shares_of_the_highest_filled_state_percent": {"O 2p": 99, "the rest": 1}, "shares_of_the_lowest_empty_state_percent": {"Mo 4d": 80, "O 2p": 16, "the rest": 4}}, "ground_state": {"method": "r²SCAN", "program": "our DFT code", "energy_above_hull_meV_per_atom": 0, "magnetic_order": "none"}, "run_times": {"this_property": ["Our DFT code, r²SCAN single point with density of states (32 atoms, 4×4×4 k-mesh, 448-point k-mesh for the density of states): 1.8 min on 16 vCPUs (AMD EPYC)."]}}